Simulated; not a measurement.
{"formula": "YCuO2", "space_group": "R-3m", "property": "pair of antisites", "of": {"defect": "Cu and Y on each other's sites", "ends_as": "another defect, in which an exchanged atom lies far from the site that it was given", "charge": 0}, "method": {"name": "r²SCAN supercell, relaxed in a fixed cell", "program": "dft", "known_error": "It wasn't checked against measurement; in our tests larger cells changed it by up to 0.52 eV, and may change it by more where the two atoms aren't neighbours or leave their sites."}, "notes": ["Two nearby atoms of unlike elements, from among Cu and Y, were exchanged in a supercell of 60 atoms that repeats every 10.5 Å, and all atoms were relaxed in the fixed cell.", "Only the neutral defect was calculated, though in a crystal with a gap a charged one may cost less.", "The remaining notes are on the crystal's structure and ground state.", "r²SCAN binds monovalent Cu in oxides too weakly against divalent Cu and the metal, by about 0.1 eV for each Cu atom in our test against measurement. So it makes Cu₂O unstable against CuO and Cu, though the real one is stable.", "r²SCAN puts Cu's and Ag's filled d levels too high, so such a compound's gap is typically 0.8 to 1.5 eV too narrow, and can close."], "caution": "Some of these results are doubtful; see the notes after them.", "structure": {"cell": {"a": 3.533, "c": 17}, "sites": [["Y", "3a", 0, 0, 0], ["Cu", "3b", 0, 0, 0.5], ["O", "6c", 0, 0, 0.3936]], "relaxed_in": "r²SCAN", "starting_structure": "a calculated one from the Materials Project"}, "values": {"energy_to_exchange_two_nearby_atoms_eV": 3.06}, "ground_state": {"method": "r²SCAN", "program": "dft", "energy_above_hull_meV_per_atom": 21, "magnetic_order": "none"}, "notes_on_the_results": {"notes": ["The pair is Cu–Y (3.49 Å), whose exchange takes 3.06 eV.", "The exchanged Y ends 1.8 Å and the exchanged Cu ends 1.3 Å from the site that it was given, so the energy is that of what the swap turns into, and not of a plain pair of antisites. The distances that shorten by 0.4 Å or more, to under 3.6 Å, are 2 Cu–Y from 3.53 to 2.87 Å, 2 O–Y from 3.97 to 2.37 Å, 3 Cu–Cu from 3.49 to 2.58 Å, 2 Cu–Cu from 3.53 to 2.97 Å, 2 Cu–Cu from 3.53 to 3.11 Å, 1 O–Y from 3.97 to 3.57 Å and 2 more, which may include new bonds. In all, 1 Cu, 1 Y and 1 O move by 0.8 to 1.8 Å.", "The crystal's gap in r²SCAN is 2.92 eV, and the swap leaves 2.0 electrons in it, about 0.3 eV above the valence band, and 4.0 electrons in it, about 0.7 eV above the valence band. Further filled levels lie up to about 0.3 eV above the valence band.", "A learned potential (PET-OMat) gave DFT its first guess, and found no other low minimum by pushing the atoms around this pair, leaving aside any in which it goes back."]}, "run_times": {"this_property": ["The learned potential PET-OMat, relaxations of a supercell with an antisite pair (60 atoms, 1 defect position): 49 s on 16 vCPUs (AMD EPYC).", "r²SCAN relaxation in a fixed cell, 2 runs (60 atoms, 8 k-points, 5 steps): 34 to 36 s each on 16 vCPUs (AMD EPYC).", "r²SCAN single point, 3 runs (60 atoms): from 35 s (8 k-points, spin-polarised) to 66 s (3×3×3 k-mesh) on 16 vCPUs (AMD EPYC), summing to 2.5 min.", "r²SCAN single point, 2 runs (4 atoms): 7 s (120 k-points) and 12 s (405 k-points) on 4 vCPUs (AMD EPYC).", "Together these used 72 vCPU-minutes.", "Its runs, timed or not, include those on the perfect crystal."]}}